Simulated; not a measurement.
{"material": "amorphous B₆₆N₂₅Si₉ at 2.382 g/cm³", "family": "covalent amorphous films", "design": {"base": "B", "second": "Si", "second_percent": 9, "third": "N", "third_percent": 25, "fourth": null, "fourth_percent": 0, "packing": 83}, "nominal_atomic_percent": {"B": 66.0, "N": 25.0, "Si": 9.0}, "method": "Learned potentials (NEPs) cooled 6 melts of about 100 atoms (starting temperature 3300 to 3800 K) at 8.4 to 120 K/ps, at the design's density. Of several coolings of each, the amorphous one of lowest energy was annealed by the learned potential PET-MAD. The amorphous ones were 5 from NEP89. r²SCAN+rVV10 then relaxed each glass's atoms at 0 K. Springs hindered gas molecules from forming while it was hot, and where there is Si they also hinder any O from bonding to C or H. The density is an input. So fast a quench leaves far more dangling bonds than a real film has, and the composition may really crystallise or unmix. VASP then calculated the cells in r²SCAN+rVV10 at one k-point, without spin. A cell counts as relaxed if no force is over 0.15 eV/Å. A learned potential proposes how the ions follow a strain or a field, and directions in which it slides are pinned. That can leave one cell's modulus a fifth too high. The moduli are Voigt's averages, an upper bound. Neighbours are counted within 0.4 Å of the sum of their covalent radii but not across four-membered rings, and their means are over the atoms other than hydrogen. The mean bond length averages each kind of bond's median, and leaves out bonds to hydrogen. The formation energy is from the elements' crystals and molecules, whose runs had their own cutoff and k-meshes, with no correction. The electrons' responses are plain r²SCAN's. The spectrum is of independent electrons on a finer mesh, with the empty bands raised by HSE06's shift. The index is at 633 nm, from ε∞ in a finite field, with that spectrum's dispersion. A defect's absorption can pull a cell's index below √ε∞.", "check_against_measurements": {"summary": "Against measurements on deposited films, at their measured densities, this method's mean error, and its root-mean-square error in a change, were: Young's modulus 15% high and 31% (9 cases, and 4 with no value); index 31% high and 76% (10 cases, and 7 with no value); dielectric constant κ 4% low and 23% (13 cases, and 1 with no value). Over amorphous materials of all sorts, they were 1% high and 2% for 50 bond lengths, and 1% high and 13% for 53 coordination numbers. The index did no better than predicting no change. No formation energy or thermal conductivity was compared.", "properties": {"Young's modulus": {"bar": "missed, with an error in a change of 31%, against a bar of 22% and 143% for predicting no change", "least_change_taken_as_resolved": "37%"}, "dielectric constant κ": {"bar": "missed, with an error in a change of 23%, against a bar of 15% and 40% for predicting no change", "least_change_taken_as_resolved": "27%"}, "mean bond length": {"bar": "missed, with an error in a change of 2.7% among films, against a bar of 2% and 22% for predicting no change", "least_change_taken_as_resolved": "4%"}, "mean coordination number": {"bar": "missed, with an error in a change of 13% (15% among films), against a bar of 10% and 69% for predicting no change", "least_change_taken_as_resolved": "17%"}}, "failed": {"refractive index": "an error in a change of 76%, against a bar of 3.5% and 18% for predicting no change"}}, "caution": "Some of these results are doubtful; see the notes after them.", "density_g_per_cm3": {"mean": 2.382, "standard_error": 0.0, "cells": 5}, "youngs_modulus_gpa": {"mean": 236.011, "standard_error": 4.635, "cells": 5}, "mean_coordination": {"mean": 4.263, "standard_error": 0.047, "cells": 5}, "mean_bond_length_angstrom": {"mean": 1.712, "standard_error": 0.008, "cells": 5}, "formation_energy_ev_per_atom": {"mean": -0.262, "standard_error": 0.017, "cells": 5}, "pressure_gpa": {"mean": -0.778, "standard_error": 1.281, "cells": 5}, "reuss_lower_bound_on_youngs_modulus_gpa": 219.486, "neighbours": {"B": {"B": {"number": 3.317, "median_distance_angstrom": 1.769}, "N": {"number": 0.994, "median_distance_angstrom": 1.468}, "Si": {"number": 0.341, "median_distance_angstrom": 2.063}}, "N": {"B": {"number": 2.632, "median_distance_angstrom": 1.468}, "Si": {"number": 0.536, "median_distance_angstrom": 1.742}}, "Si": {"B": {"number": 2.511, "median_distance_angstrom": 2.063}, "N": {"number": 1.489, "median_distance_angstrom": 1.742}, "Si": {"number": 0.444, "median_distance_angstrom": 2.384}}}, "notes_on_the_results": {"remarks": ["1 of the 6 melts ended with crystallites or stacked layers, and is left out.", "Cell 1 gave no response to a field. Its ε∞ was very uneven or far too large, as a level in the gap can make it, and is left out.", "Cell 2 gave no response to a field. Its ε∞ was very uneven or far too large, as a level in the gap can make it, and is left out.", "Cell 4 gave no response to a field. Its Born charges missed their sum rule by over 0.1 e an atom, as a stalled run's can, and it is left out.", "HSE06's highest filled and lowest empty levels at Γ, which may be a defect's, lie 0.36, 1.02, 0.77 eV apart in the cells. It puts the six levels on each side of the gap 0.54 eV further apart, on average, than r²SCAN does."]}, "run_times": ["melt and quenches on learned NEPs in LAMMPS, and an anneal on PET-MAD-S 1.6, 6 runs (99 to 101 atoms): 4,266 to 5,159 s each on 4 vCPUs (AMD EPYC, Intel Xeon).", "r²SCAN+rVV10 relaxation in VASP, 5 runs (99 to 101 atoms): 422 to 912 s each on 16 vCPUs (AMD EPYC, Intel Xeon).", "r²SCAN response to a field in VASP, 3 runs (99 to 101 atoms): 1,194 to 1,526 s each on 16 vCPUs (AMD EPYC).", "r²SCAN+rVV10 force constants in VASP, 2 runs (99 to 101 atoms): 439 to 562 s each on 16 vCPUs (AMD EPYC).", "r²SCAN+rVV10 elastic constants in VASP, 5 runs (99 to 101 atoms): 662 to 980 s each on 16 vCPUs (AMD EPYC, Intel Xeon).", "HSE06 levels in VASP, 3 runs (99 to 101 atoms): 66 to 72 s each on 16 vCPUs (AMD EPYC).", "r²SCAN optical spectrum in VASP, 3 runs (99 to 101 atoms): 270 to 364 s each on 16 vCPUs (AMD EPYC, Intel Xeon).", "a step, with no result: 4,136 s on 16 vCPUs (AMD EPYC)."]}